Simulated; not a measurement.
{"fragment": "CH2CH", "formula": "C2H3", "covered_by": "O*, 9 in the cell, or 8.0 a nm²", "face": "Mo(110)", "about": "Part of a network of reactions for the thermal atomic layer deposition of Mo on itself. The slab was cut from the crystal at rev-vdW-DF2's lattice (a = 3.149 Å), and is 6.7 Å thick, with its lowest 50% of atoms held. In rev-vdW-DF2's tests of this slab with Cl, CO and an adatom, a finer k-mesh than the energies' moved an energy of adsorption by up to 0.03 eV (1.5%), a wider cell (where the site was the same) by 0.02 eV (0.8%), and more held layers by 0.02 eV (0.9%), where the percentages are of those energies' mean size. ", "method": "Plane-wave PAW DFT in our DFT code. rev-vdW-DF2 made the structures and vibrations, from starts that learned potentials proposed, and r²SCAN+rVV10, optB88-vdW and RPBE are single points on those structures. optB88-vdW is close kin to rev-vdW-DF2, so their agreement shows little. RPBE has no dispersion, so it binds large fragments too weakly, to the slab and to each other. A star marks what is adsorbed. Energies are electronic, with no zero-point energy unless they say so. PET-MAD ran with D3 dispersion. The slab is Mo64, with its lowest 32 atoms held, in a cell of 1.12 nm² by 22.5 Å, with a dipole correction. Its k-mesh is 2×2 shifted for structures and 3×3 for energies, which are extrapolated from a Gaussian smearing of 0.2 eV. Each energy had a search for lower electronic states. rev-vdW-DF2's also tested for a magnet, and the other methods have spin only where it found one. In a bond or a structure the slab's atoms are marked (s) and the layer's (l), and z is from the slab's highest atom under the layer alone. Atoms count as bonded within 1.22 times the sum of their covalent radii plus 0.1 Å, and hollows of different stacking aren't told apart. Wavenumbers are with the slab held still, so by the reduced mass the stretch of a bond to one of its atoms is too low, by up to about half where that atom is much the lighter. The layer is held still too, so the stretch of a heavy atom's bond to one of its light atoms can be several times too low. The layer's copies are spectators, and whatever the equation names is added to them. Every structure has that same count, which stay whole on the slab but are arranged anew, and its energy is taken against the layer alone, as its own search arranged it, which needn't be the lowest way. What is added can squeeze the spectators into the rest of a small cell, which can cost more than on a wide face at this coverage. Only a metal atom that is added, bare or in a complex, may bond to spectators, and not if one of its ligands is their like. Any other bond to one counts as another species, and so as another step. Whether such a layer would form, or last at a process's temperature, isn't tested here.", "the_layer_alone_in_rev-vdW-DF2": {"copies_by_their_bonds": {"O to 3 Mo": 9}}, "known_errors": ["Against 9 binding energies of H, O and small molecules on Ru, Rh and Ir, derived from measurements, the mean absolute error was 0.33 eV (29% of the mean size) in rev-vdW-DF2, 0.49 (43%) in r²SCAN+rVV10, 0.33 (29%) in optB88-vdW and 0.29 (25%) in RPBE. In rev-vdW-DF2, all of them were too strong. RPBE's error is mostly that of NH₃ and two alkanes, which it binds too weakly or not at all. In rev-vdW-DF2, 7 differences between them of over 0.2 eV (0.61 on average) were 25% off, and 100% had the right sign. So rev-vdW-DF2 missed our pass mark (0.2 eV and 25%, with differences under 50% off and 85% right in sign). Trends between faces are barely tested. No measured case had a halogen, a precursor or a large ligand, or was on Mo or a compound.", "That check is of clean faces. Among spectators only two values were checked, water's binding among O on Ru and CO's barrier to burning among O on Rh (with 0.44 of a layer, against the measured 0.5), and the mean absolute error was 0.18 eV (20% of the mean size) in rev-vdW-DF2, 0.33 (37%) in r²SCAN+rVV10, 0.18 (21%) in optB88-vdW and 0.27 (30%) in RPBE. These are too few for a pass.", "A lower arrangement may exist. A fragment that is no step's reactant has seldom had such a start.", "Of 161 random states and tops on covered faces, a search twice as long from another seed found one lower by over 0.1 eV for 29 (18%), by 1.12 eV at most, and only a higher one for 25. It found one for 1 of the 2 that had none.", "In 14 random cases with no spin in the narrower cells, VASP's r²SCAN+rVV10 gave the saddles' heights over their two ends within 0.008 eV of this program's on average (1.0% of their mean size), and 0.04 eV at worst."], "search": "The learned potential PET-MAD relaxed 72 starts, and then 32 changes to the lowest. One more had DFT's state on the clean face, held while the spectators settled. Some were set aside, as it bonded to a spectator (11 starts). Another learned potential relaxed the lowest again. DFT relaxed 6 of the proposed structures.", "reaction": "2 CH4(g) → CH2CH* + 2.5 H2(g)", "its_energy_eV": {"covered": {"rev-vdW-DF2": 1.63, "r²SCAN+rVV10": 1.76, "optB88-vdW": 1.76, "RPBE": 2.59, "range": "0.96 eV, 50% of their mean size (0.13 eV without RPBE)", "signs": "agree"}, "clean": {"rev-vdW-DF2": 0.79, "r²SCAN+rVV10": 0.87, "optB88-vdW": 0.88, "RPBE": 1.65}}, "rise_from_the_clean_face_eV": {"rev-vdW-DF2": 0.84, "r²SCAN+rVV10": 0.89, "optB88-vdW": 0.87, "RPBE": 0.95, "range": "0.11 eV, 12% of their mean size (0.05 eV without RPBE)", "signs": "agree"}, "in_rev-vdW-DF2": {"bonded": "C to 3 Mo; C to 2 Mo", "bonded_on_the_clean_face": "C to 3 Mo; C to 2 Mo; H to 1 Mo", "bonds_to_the_slab_Å": {"C1–Mo(s)": [2.13, 2.29, 2.37], "C3–Mo(s)": [2.23, 2.41]}, "own_bonds_Å": {"C1–H2": 1.12, "C1–C3": 1.47, "C3–H4": 1.1, "C3–H5": 1.12}, "bader_charge_e": -0.83, "bader_charges_e": {"C1": -0.66, "H2": 0.05, "C3": -0.34, "H4": 0.07, "H5": 0.04}, "work_function_eV": {"the_layer_alone": 5.43, "with_it": 5.26}, "wavenumbers_cm-1": "232 292 306 392 440 554 639 899 918 1075 1116 1384 2786 2802 2978", "to_the_nearest_spectators_Å": ["H5–O(l) 2.22", "H2–O(l) 2.48", "C3–O(l) 3.02"], "structure_Å": "C1 0.00 0.00 1.33; H2 -0.78 0.43 2.01; C3 0.54 -1.29 1.76; H4 0.00 -1.87 2.52; H5 1.63 -1.32 2.04; Mo(s) -1.54 0.86 -0.13; Mo(s) -0.51 -1.78 -0.14; Mo(s) 1.17 0.91 -0.21; Mo(s) 2.07 -1.77 -0.05; O(l) 3.52 -0.79 1.02; O(l) -2.99 -0.07 0.99; O(l) -2.05 -2.67 1.04"}, "doubts": ["Some of these results are doubtful; see the notes after them."], "notes_on_the_results": {"doubts": ["In rev-vdW-DF2 2 of 4 starts of CH2CH* on the clean face didn't stay as they were. The lowest of those became C2H2* + H*, 1.24 eV below the given state, which may be short-lived."]}, "run_times": ["a search for a fragment's layers with the learned potential PET-MAD (89 atoms): 1,288 s on 16 vCPUs (AMD EPYC).", "anneals by molecular dynamics, and relaxations with a learned potential, and not DFT (73 atoms): 126 s on one shared H100.", "relaxations with a learned potential, and not DFT, 2 runs (73 to 78 atoms): 1 to 2 s each on one shared H100.", "rev-vdW-DF2 relaxation of a slab in our DFT code, 11 runs (73 to 78 atoms): 36 to 401 s each on 16 vCPUs (AMD EPYC, Intel Xeon).", "rev-vdW-DF2 single point on a slab in our DFT code, with a search for lower electronic states, 3 runs (73 to 78 atoms): 18 to 517 s each on 16 vCPUs (AMD EPYC).", "a search for a fragment's poses with the learned potential PET-MAD (69 atoms): 136 s on 16 vCPUs (AMD EPYC).", "a search for a fragment's poses among spectators with the learned potential PET-MAD (78 atoms): 197 s on 16 vCPUs (AMD EPYC).", "a search for spectators' places around a held fragment with the learned potential PET-MAD (78 atoms): 89 s on 16 vCPUs (Intel Xeon).", "r²SCAN+rVV10 single point on a slab in our DFT code, with a search for lower electronic states, 2 runs (73 to 78 atoms): 95 to 402 s each on 16 vCPUs (AMD EPYC, Intel Xeon).", "optB88-vdW single point on a slab in our DFT code, with a search for lower electronic states, 2 runs (73 to 78 atoms): 36 to 55 s each on 16 vCPUs (AMD EPYC).", "RPBE single point on a slab in our DFT code, with a search for lower electronic states, 2 runs (73 to 78 atoms): 32 to 42 s each on 16 vCPUs (AMD EPYC).", "rev-vdW-DF2 force constants of an adsorbate by finite differences in our DFT code (78 atoms): 846 s on 16 vCPUs (Intel Xeon)."]}